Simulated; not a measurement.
{"material": "TaPd₂ on Si(111)", "family": "metallic compounds on silicon and germanium", "design": {"semiconductor": "Si", "face": "(111)", "contact": "TaPd2"}, "name": "TaPd₂ on Si(111)", "semiconductor": "Si", "semiconductor_face": "(111)", "contact": "TaPd2", "contact_structure": "relaxed from COD 1523675", "contact_space_group": "Immm", "spin": "none, so any magnetic order is left out", "terminating_element": null, "segregated_element": null, "method": "Periodic cells of alternating semiconductor and contact, each with two interfaces and its own orientation of the contact, which takes the strain. The learned potential PET-MAD chose each cell's endings and arrangement. Our DFT code then relaxed all but the semiconductor's middle in r²SCAN (PAW, 480 eV). A barrier joins r²SCAN's Fermi level to the bulk's HSE06 band edges through the electrostatic potential in that middle, with spin–orbit coupling in the valence edge. It and the interface energy are means of the cell's two interfaces. The interface energy is against the bulk semiconductor and the strained contact, whose strain energy is the learned potential's, at the chemical potentials given, which are in the middle of any range that is left free, and against the pure element for any added atoms. That with no reservoir has each cell at the potentials that favour it least, of those that the two crystals allow. A relaxation has settled once its forces are under 0.12 eV/Å and the next step promises under 0.03 eV, or once they are under 0.35 eV/Å and two steps have gained under 0.03 eV.", "check_against_measurements": {"summary": "This method failed its comparison with measurements on such contacts. Against published barriers of 12 compound contacts on Si and Ge, half of them sputtered nitrides and most with one reading, it was 0.30 eV off (root mean square). The difference between two contacts was 0.36 eV off, which is worse than the 0.26 eV of predicting none, and had the right sign in only 7 of 18 pairs that differ by 0.2 eV or more. Three of the nitrides, including the worst miss, had an amorphous layer at the interface, which the calculation lacks, but it fails without them too. SiGe and interface energies are unchecked. So these values are this method's, and aren't known to be a real contact's.", "properties": {}}, "notes": ["every interface is clean and at 0 K; the search lets the outer 3 to 4 Å of each crystal mix, which for a reactive metal can take up most or all of the contact, as that may be only 11 Å thick", "the search is short and can miss the lowest arrangement, and the barriers have no image lowering or band bending", "the k-mesh is shifted to leave out the zone's centre, so states at a band's very edge aren't sampled; a negative barrier means that the Fermi level lies in the band, and its size is rough", "VASP supplied the band edges' small steps from the k-mesh to the true extrema, and the spin–orbit shift"], "caution": "Some of these results are doubtful; see the notes after them.", "electron_barrier_eV": 0.6, "hole_barrier_eV": 0.52, "hse06_band_gap_eV": 1.12, "interface_energy_J_per_m2": -0.14, "interface_energy_with_no_reservoir_J_per_m2": 0.33, "values_are": "means over the cells", "cells_without_a_result": 0, "barrier_standard_error_eV": 0.07, "barrier_standard_error_is": "from the 0.14 eV by which such a contact's cells usually scatter", "chemical_potentials_against_the_elements_eV": {"Si": 0.0, "Ta": -0.7, "Pd": -0.35}, "cells": [{"contact_face": "(011)", "contact_strains_percent": [5.2, 2.6], "area_angstrom2": 115.3, "formula": "Pd66Si125Ta25", "electron_barrier_eV": 0.53, "hole_barrier_eV": 0.59, "interface_energy_J_per_m2": 0.05, "depth_of_the_deepest_atom_whose_bonding_differs_from_the_bulks_angstrom": 4.0, "k_mesh": [4, 2, 1], "largest_force_eV_per_angstrom": 0.083, "relaxation_settled": true, "thickest_mixed_layer_angstrom": 3.0, "contact_atoms": 91, "contact_atoms_over_3.6_angstrom_from_the_semiconductors": 34, "structure_from_the_learned_potential": {"lattice_angstrom": [[0.0, 6.662, 0.0], [-17.309, -3.331, 0.0], [-2.525, -2.044, 33.339]], "species": ["Ta", "Ta", "Ta", "Ta", "Ta", "Ta", "Ta", "Ta", "Pd", "Pd", "Pd", "Pd", "Pd", "Pd", "Pd", "Pd", "Si", "Si", "Si", "Pd", "Pd", "Pd", "Pd", "Pd", "Si", "Si", "Si", "Si", "Si", "Pd", "Pd", "Pd", "Pd", "Si", "Si", "Si", "Si", "Si", "Si", "Si", "Si", "Si", "Si", "Si", "Si", "Si", "Si", "Si", "Si", "Si", "Si", "Si", "Si", "Si", "Si", "Si", "Si", "Si", "Si", "Si", "Si", "Si", "Si", "Si", "Si", "Si", "Si", "Si", "Si", "Si", "Si", "Si", "Si", "Si", "Si", "Si", "Si", "Si", "Si", "Si", "Si", "Si", "Si", "Si", "Si", "Si", "Si", "Si", "Si", "Si", "Si", "Si", "Si", "Si", "Si", "Si", "Si", "Si", "Si", "Si", "Si", "Si", "Si", "Si", "Si", "Si", "Si", "Si", "Si", "Si", "Si", "Si", "Si", "Si", "Si", "Si", "Si", "Si", "Si", "Si", "Si", "Si", "Si", "Si", "Si", "Si", "Si", "Si", "Si", "Si", "Si", "Si", "Si", "Si", "Si", "Si", "Si", "Si", "Si", "Si", "Si", "Pd", "Pd", "Pd", "Pd", "Ta", "Pd", "Pd", "Si", "Si", "Si", "Pd", "Pd", "Si", "Pd", "Si", "Si", "Si", "Pd", "Si", "Pd", "Pd", "Pd", "Pd", "Pd", "Pd", "Pd", "Si", "Ta", "Ta", "Ta", "Ta", "Ta", "Ta", "Ta", "Ta", "Pd", "Pd", "Pd", "Pd", "Pd", "Pd", "Pd", "Pd", "Pd", "Pd", "Pd", "Pd", "Pd", "Pd", "Pd", "Pd", "Ta", "Ta", "Ta", "Ta", "Ta", "Ta", "Ta", "Ta", "Pd", "Pd", "Pd", "Pd", "Pd", "Pd", "Pd", "Pd", "Pd", "Pd", "Pd", "Pd", "Pd", "Pd", "Pd", "Pd"], "cartesian_positions_angstrom": [[-16.973, 0.746, -13.405], [-1.846, -0.49, -13.245], [-10.501, 1.407, -13.283], [-6.169, 3.798, -13.208], [-8.4, -0.663, -13.216], [-12.594, 3.414, -13.24], [-3.966, 1.632, -13.168], [-14.915, -1.347, -13.057], [-12.362, -0.688, -12.253], [-14.416, 1.352, -12.174], [-16.584, 3.16, -12.136], [-10.154, 4.218, -12.132], [-3.632, 4.294, -12.117], [-5.837, -0.171, -12.017], [-8.006, 1.922, -12.001], [-1.25, 1.944, -12.017], [-12.143, 1.742, -11.19], [-14.157, 3.597, -11.109], [-16.214, 0.108, -11.029], [-1.087, 4.54, -10.984], [-7.57, 4.476, -10.985], [-5.334, 2.447, -10.783], [-3.273, 0.192, -10.733], [-10.132, 0.26, -10.778], [-7.665, 0.173, -10.502], [-2.897, 2.678, -10.497], [-9.657, 2.689, -10.472], [-0.871, 0.181, -10.414], [-5.147, 4.885, -10.42], [-12.021, 3.965, -10.113], [-15.91, -1.878, -9.927], [-13.42, 0.052, -9.864], [-15.619, 2.017, -9.657], [-11.405, -0.072, -8.476], [-5.718, 3.433, -8.391], [-3.819, 0.027, -8.364], [-13.453, 3.305, -8.28], [-2.039, 3.357, -8.334], [-15.41, -0.014, -8.257], [-7.638, 0.064, -8.177], [-9.571, 3.288, -8.2], [-0.083, 0.078, -8.158], [-13.353, 1.068, -7.527], [-0.061, 4.446, -7.531], [-5.693, 1.181, -7.506], [-7.643, 4.466, -7.489], [-11.49, -2.207, -7.481], [-9.613, 1.082, -7.44], [-3.862, 4.522, -7.432], [-15.356, -2.231, -7.44], [-1.999, 1.185, -7.408], [-7.693, 4.442, -5.104], [-3.846, 4.442, -5.104], [-5.77, 1.11, -5.104], [0.0, 4.442, -5.104], [-1.923, 1.11, -5.104], [-13.462, 1.11, -5.104], [-15.386, -2.221, -5.104], [-9.616, 1.11, -5.104], [-11.539, 4.442, -5.104], [-5.77, 5.552, -4.318], [-1.923, 5.552, -4.318], [-3.846, 2.221, -4.318], [-15.386, 2.221, -4.318], [0.0, 2.221, -4.318], [-11.539, 2.221, -4.318], [-13.462, -1.11, -4.318], [-7.693, 2.221, -4.318], [-9.616, -1.11, -4.318], [-5.77, 5.552, -1.963], [-1.923, 5.552, -1.963], [-3.846, 2.221, -1.963], [-15.386, 2.221, -1.963], [0.0, 2.221, -1.963], [-11.539, 2.221, -1.963], [-13.462, -1.11, -1.963], [-7.693, 2.221, -1.963], [-9.616, -1.11, -1.963], [-3.846, 0.0, -1.178], [0.0, 6.662, -1.178], [-1.923, 3.331, -1.178], [-13.462, 3.331, -1.178], [-15.386, 0.0, -1.178], [-9.616, 3.331, -1.178], [-11.539, 0.0, -1.178], [-5.77, 3.331, -1.178], [-7.693, 0.0, -1.178], [-3.846, 0.0, 1.178], [0.0, 6.662, 1.178], [-1.923, 3.331, 1.178], [-13.462, 3.331, 1.178], [-15.386, 0.0, 1.178], [-9.616, 3.331, 1.178], [-11.539, 0.0, 1.178], [-5.77, 3.331, 1.178], [-7.693, 0.0, 1.178], [-1.923, 1.11, 1.963], [-15.386, -2.221, 1.963], [0.0, 4.442, 1.963], [-11.539, 4.442, 1.963], [-13.462, 1.11, 1.963], [-7.693, 4.442, 1.963], [-9.616, 1.11, 1.963], [-3.846, 4.442, 1.963], [-5.77, 1.11, 1.963], [-1.923, 1.11, 4.318], [-15.386, -2.221, 4.318], [0.0, 4.442, 4.318], [-11.539, 4.442, 4.318], [-13.462, 1.11, 4.318], [-7.693, 4.442, 4.318], [-9.616, 1.11, 4.318], [-3.846, 4.442, 4.318], [-5.77, 1.11, 4.318], [0.0, 2.221, 5.104], [-13.462, -1.11, 5.104], [-15.386, 2.221, 5.104], [-9.616, -1.11, 5.104], [-11.539, 2.221, 5.104], [-5.77, 5.552, 5.104], [-7.693, 2.221, 5.104], [-1.923, 5.552, 5.104], [-3.846, 2.221, 5.104], [-1.982, 5.49, 7.421], [-13.502, -1.076, 7.428], [-5.805, -1.1, 7.453], [-7.724, 2.205, 7.452], [-9.611, -1.154, 7.473], [-11.586, 2.139, 7.494], [-17.315, -1.121, 7.465], [-3.922, 2.247, 7.494], [-15.456, 2.106, 7.504], [-13.612, 3.356, 8.111], [-3.823, 0.026, 8.256], [-17.305, 3.338, 8.204], [-9.653, 3.278, 8.243], [-7.714, 0.006, 8.288], [-11.536, -0.097, 8.308], [-1.904, 3.254, 8.403], [-15.415, -0.09, 8.401], [-5.973, 3.386, 8.458], [-11.888, 3.383, 9.725], [-1.2, 5.315, 9.751], [-4.044, 3.126, 9.837], [-14.213, -1.589, 9.966], [-5.555, 5.533, 10.083], [-15.946, 2.94, 10.3], [-3.239, 0.582, 10.55], [-11.576, -1.017, 10.558], [-7.52, 0.665, 10.562], [-9.454, 3.132, 10.625], [-1.419, 2.862, 10.839], [-7.036, 3.202, 10.95], [-16.349, -1.408, 11.055], [-9.207, -1.169, 11.211], [-3.12, 4.987, 11.186], [-5.293, 1.36, 11.3], [-13.654, 2.869, 11.237], [-11.599, 1.176, 11.319], [-17.273, 1.313, 11.769], [-15.016, 0.782, 11.828], [-0.782, 0.218, 12.017], [-8.949, 1.468, 12.252], [-11.064, 3.717, 12.332], [-6.786, -0.782, 12.418], [-4.789, 3.772, 12.426], [-13.077, -0.954, 12.416], [-2.625, 1.869, 12.682], [-15.131, 3.795, 13.207], [-4.256, -0.214, 13.362], [-8.503, 4.017, 13.486], [-17.269, -0.859, 13.438], [-10.671, -0.438, 13.486], [-2.104, 4.422, 13.504], [-6.453, 1.884, 13.598], [-12.962, 1.746, 13.53], [-6.092, 4.52, 14.707], [-8.263, 0.011, 14.606], [-12.58, 4.219, 14.616], [-10.402, 2.112, 14.529], [-14.771, -0.312, 14.467], [-1.761, 0.393, 14.566], [-16.836, 1.797, 14.298], [-3.92, 2.427, 14.67], [-7.908, 2.622, 15.768], [-10.019, 4.72, 15.64], [-14.434, 2.349, 15.622], [-12.209, 0.214, 15.589], [-16.49, -2.345, 15.592], [-3.53, 5.094, 15.666], [-1.315, 3.008, 15.698], [-5.671, 0.482, 15.711], [-3.187, 0.904, 16.814], [-5.432, 3.029, 16.87], [-9.731, 0.672, 16.812], [-7.596, -1.434, 16.84], [-11.848, 2.763, 16.767], [-16.167, 0.323, 16.679], [-14.059, -1.748, 16.704], [-0.965, 5.58, 16.702], [-5.068, -1.062, 17.936], [-7.212, 1.09, 17.989], [-11.55, -1.273, 17.856], [-9.432, 3.273, 17.994], [-13.692, 0.822, 17.839], [-0.676, 1.419, 17.91], [-15.898, 2.84, 17.973], [-2.94, 3.5, 17.851], [-6.888, 3.753, 19.035], [-9.041, -0.759, 19.067], [-13.323, 3.458, 18.877], [-11.182, 1.333, 19.04], [-15.479, -1.156, 18.886], [-2.469, -0.601, 18.952], [-0.333, 4.109, 18.904], [-4.64, 1.502, 19.054]]}, "structure_relaxed_in_r2scan": {"lattice_angstrom": [[0.0, 6.662, 0.0], [-17.309, -3.331, 0.0], [-2.582, -2.05, 33.316]], "species": ["Ta", "Ta", "Ta", "Ta", "Ta", "Ta", "Ta", "Ta", "Pd", "Pd", "Pd", "Pd", "Pd", "Pd", "Pd", "Pd", "Si", "Si", "Si", "Pd", "Pd", "Pd", "Pd", "Pd", "Si", "Si", "Si", "Si", "Si", "Pd", "Pd", "Pd", "Pd", "Si", "Si", "Si", "Si", "Si", "Si", "Si", "Si", "Si", "Si", "Si", "Si", "Si", "Si", "Si", "Si", "Si", "Si", "Si", "Si", "Si", "Si", "Si", "Si", "Si", "Si", "Si", "Si", "Si", "Si", "Si", "Si", "Si", "Si", "Si", "Si", "Si", "Si", "Si", "Si", "Si", "Si", "Si", "Si", "Si", "Si", "Si", "Si", "Si", "Si", "Si", "Si", "Si", "Si", "Si", "Si", "Si", "Si", "Si", "Si", "Si", "Si", "Si", "Si", "Si", "Si", "Si", "Si", "Si", "Si", "Si", "Si", "Si", "Si", "Si", "Si", "Si", "Si", "Si", "Si", "Si", "Si", "Si", "Si", "Si", "Si", "Si", "Si", "Si", "Si", "Si", "Si", "Si", "Si", "Si", "Si", "Si", "Si", "Si", "Si", "Si", "Si", "Si", "Si", "Si", "Si", "Si", "Si", "Pd", "Pd", "Pd", "Pd", "Ta", "Pd", "Pd", "Si", "Si", "Si", "Pd", "Pd", "Si", "Pd", "Si", "Si", "Si", "Pd", "Si", "Pd", "Pd", "Pd", "Pd", "Pd", "Pd", "Pd", "Si", "Ta", "Ta", "Ta", "Ta", "Ta", "Ta", "Ta", "Ta", "Pd", "Pd", "Pd", "Pd", "Pd", "Pd", "Pd", "Pd", "Pd", "Pd", "Pd", "Pd", "Pd", "Pd", "Pd", "Pd", "Ta", "Ta", "Ta", "Ta", "Ta", "Ta", "Ta", "Ta", "Pd", "Pd", "Pd", "Pd", "Pd", "Pd", "Pd", "Pd", "Pd", "Pd", "Pd", "Pd", "Pd", "Pd", "Pd", "Pd"], "cartesian_positions_angstrom": [[-17.011, 0.732, -13.342], [-1.815, -0.574, -13.21], [-10.502, 1.405, -13.278], [-6.171, 3.75, -13.21], [-8.435, -0.656, -13.176], [-12.575, 3.443, -13.237], [-3.91, 1.544, -13.173], [-14.959, -1.331, -13.017], [-12.378, -0.675, -12.249], [-14.357, 1.355, -12.18], [-16.544, 3.126, -12.077], [-10.194, 4.237, -12.141], [-3.647, 4.195, -12.151], [-5.848, -0.244, -12.032], [-7.986, 1.884, -11.997], [-1.249, 1.885, -11.991], [-12.095, 1.721, -11.19], [-14.158, 3.634, -11.098], [-16.18, 0.252, -10.952], [-1.159, 4.46, -10.931], [-7.632, 4.425, -11.009], [-5.335, 2.385, -10.788], [-3.295, 0.097, -10.73], [-10.114, 0.223, -10.774], [-7.671, 0.115, -10.495], [-2.92, 2.594, -10.485], [-9.625, 2.709, -10.495], [-0.896, 0.092, -10.413], [-5.195, 4.784, -10.46], [-12.025, 3.964, -10.115], [-15.94, -1.811, -9.961], [-13.386, 0.098, -9.827], [-15.468, 2.131, -9.591], [-11.423, -0.048, -8.41], [-5.702, 3.453, -8.371], [-3.791, 0.041, -8.342], [-13.445, 3.328, -8.25], [-2.045, 3.352, -8.34], [-15.43, 0.008, -8.252], [-7.624, 0.075, -8.174], [-9.563, 3.303, -8.219], [-0.087, 0.085, -8.173], [-13.375, 1.096, -7.514], [-0.081, 4.455, -7.52], [-5.672, 1.18, -7.502], [-7.639, 4.472, -7.488], [-11.485, -2.201, -7.484], [-9.602, 1.1, -7.447], [-3.846, 4.534, -7.429], [-15.367, -2.21, -7.454], [-1.986, 1.192, -7.396], [-7.693, 4.442, -5.104], [-3.846, 4.442, -5.104], [-5.77, 1.11, -5.104], [0.0, 4.442, -5.104], [-1.923, 1.11, -5.104], [-13.462, 1.11, -5.104], [-15.386, -2.221, -5.104], [-9.616, 1.11, -5.104], [-11.539, 4.442, -5.104], [-5.77, 5.552, -4.318], [-1.923, 5.552, -4.318], [-3.846, 2.221, -4.318], [-15.386, 2.221, -4.318], [0.0, 2.221, -4.318], [-11.539, 2.221, -4.318], [-13.462, -1.11, -4.318], [-7.693, 2.221, -4.318], [-9.616, -1.11, -4.318], [-5.77, 5.552, -1.963], [-1.923, 5.552, -1.963], [-3.846, 2.221, -1.963], [-15.386, 2.221, -1.963], [0.0, 2.221, -1.963], [-11.539, 2.221, -1.963], [-13.462, -1.11, -1.963], [-7.693, 2.221, -1.963], [-9.616, -1.11, -1.963], [-3.846, 0.0, -1.178], [0.0, 6.662, -1.178], [-1.923, 3.331, -1.178], [-13.462, 3.331, -1.178], [-15.386, 0.0, -1.178], [-9.616, 3.331, -1.178], [-11.539, 0.0, -1.178], [-5.77, 3.331, -1.178], [-7.693, 0.0, -1.178], [-3.846, 0.0, 1.178], [0.0, 6.662, 1.178], [-1.923, 3.331, 1.178], [-13.462, 3.331, 1.178], [-15.386, 0.0, 1.178], [-9.616, 3.331, 1.178], [-11.539, 0.0, 1.178], [-5.77, 3.331, 1.178], [-7.693, 0.0, 1.178], [-1.923, 1.11, 1.963], [-15.386, -2.221, 1.963], [0.0, 4.442, 1.963], [-11.539, 4.442, 1.963], [-13.462, 1.11, 1.963], [-7.693, 4.442, 1.963], [-9.616, 1.11, 1.963], [-3.846, 4.442, 1.963], [-5.77, 1.11, 1.963], [-1.923, 1.11, 4.318], [-15.386, -2.221, 4.318], [0.0, 4.442, 4.318], [-11.539, 4.442, 4.318], [-13.462, 1.11, 4.318], [-7.693, 4.442, 4.318], [-9.616, 1.11, 4.318], [-3.846, 4.442, 4.318], [-5.77, 1.11, 4.318], [0.0, 2.221, 5.104], [-13.462, -1.11, 5.104], [-15.386, 2.221, 5.104], [-9.616, -1.11, 5.104], [-11.539, 2.221, 5.104], [-5.77, 5.552, 5.104], [-7.693, 2.221, 5.104], [-1.923, 5.552, 5.104], [-3.846, 2.221, 5.104], [-1.985, 5.475, 7.432], [-13.501, -1.076, 7.413], [-5.782, -1.093, 7.461], [-7.704, 2.232, 7.454], [-9.591, -1.151, 7.468], [-11.588, 2.138, 7.482], [-17.34, -1.132, 7.466], [-3.934, 2.229, 7.492], [-15.45, 2.121, 7.512], [-13.592, 3.358, 8.103], [-3.81, 0.013, 8.275], [-17.318, 3.328, 8.223], [-9.642, 3.282, 8.237], [-7.701, 0.025, 8.282], [-11.531, -0.108, 8.282], [-1.911, 3.258, 8.396], [-15.422, -0.099, 8.345], [-5.929, 3.407, 8.418], [-11.857, 3.301, 9.716], [-1.173, 5.313, 9.819], [-4.054, 3.098, 9.852], [-14.16, -1.507, 9.961], [-5.562, 5.575, 10.158], [-15.914, 3.019, 10.313], [-3.209, 0.607, 10.607], [-11.61, -1.036, 10.554], [-7.526, 0.644, 10.571], [-9.411, 3.179, 10.628], [-1.349, 2.833, 10.834], [-7.01, 3.168, 10.907], [-16.301, -1.352, 11.047], [-9.214, -1.116, 11.149], [-3.171, 4.968, 11.158], [-5.305, 1.367, 11.347], [-13.624, 2.958, 11.24], [-11.572, 1.142, 11.359], [-17.157, 1.323, 11.765], [-14.865, 0.828, 11.673], [-0.731, 0.23, 12.037], [-8.944, 1.469, 12.244], [-11.06, 3.725, 12.312], [-6.819, -0.754, 12.479], [-4.847, 3.816, 12.451], [-13.061, -0.952, 12.452], [-2.545, 1.884, 12.692], [-15.126, 3.777, 13.22], [-4.226, -0.211, 13.346], [-8.501, 4.05, 13.45], [-17.224, -0.826, 13.41], [-10.611, -0.498, 13.501], [-2.061, 4.431, 13.428], [-6.531, 1.969, 13.616], [-12.963, 1.739, 13.511], [-6.104, 4.528, 14.772], [-8.261, 0.073, 14.698], [-12.549, 4.222, 14.641], [-10.395, 2.117, 14.532], [-14.755, -0.259, 14.471], [-1.765, 0.403, 14.546], [-16.824, 1.847, 14.285], [-3.895, 2.391, 14.653], [-7.923, 2.66, 15.824], [-10.0, 4.725, 15.681], [-14.439, 2.386, 15.631], [-12.202, 0.217, 15.574], [-16.504, -2.297, 15.598], [-3.515, 5.064, 15.602], [-1.319, 3.0, 15.678], [-5.657, 0.471, 15.691], [-3.168, 0.815, 16.808], [-5.423, 2.957, 16.854], [-9.783, 0.677, 16.826], [-7.614, -1.468, 16.856], [-11.906, 2.774, 16.756], [-16.229, 0.361, 16.667], [-14.101, -1.697, 16.678], [-0.983, 5.56, 16.673], [-5.096, -1.167, 17.878], [-7.256, 1.03, 17.961], [-11.603, -1.299, 17.84], [-9.509, 3.248, 18.01], [-13.743, 0.822, 17.818], [-0.747, 1.386, 17.929], [-15.962, 2.841, 17.981], [-2.976, 3.423, 17.809], [-6.941, 3.66, 18.979], [-9.098, -0.792, 19.039], [-13.397, 3.459, 18.836], [-11.242, 1.3, 19.036], [-15.528, -1.14, 18.842], [-2.527, -0.672, 18.966], [-0.393, 4.089, 18.897], [-4.692, 1.395, 19.015]]}}, {"contact_face": "(112)", "contact_strains_percent": [6.2, 4.7], "area_angstrom2": 51.3, "formula": "Pd31Si72Ta11", "electron_barrier_eV": 0.55, "hole_barrier_eV": 0.57, "interface_energy_J_per_m2": -0.41, "k_mesh": [4, 4, 1], "largest_force_eV_per_angstrom": 0.065, "relaxation_settled": true, "thickest_mixed_layer_angstrom": 2.4, "contact_atoms": 42, "contact_atoms_over_3.6_angstrom_from_the_semiconductors": 15, "structure_from_the_learned_potential": {"lattice_angstrom": [[0.0, 6.662, 0.0], [-7.693, 0.0, 0.0], [-0.603, 0.892, 40.236]], "species": ["Ta", "Ta", "Pd", "Pd", "Pd", "Pd", "Ta", "Ta", "Si", "Pd", "Si", "Pd", "Pd", "Si", "Si", "Pd", "Pd", "Pd", "Si", "Si", "Si", "Si", "Si", "Si", "Si", "Si", "Si", "Si", "Si", "Si", "Si", "Si", "Si", "Si", "Si", "Si", "Si", "Si", "Si", "Si", "Si", "Si", "Si", "Si", "Si", "Si", "Si", "Si", "Si", "Si", "Si", "Si", "Si", "Si", "Si", "Si", "Si", "Si", "Si", "Si", "Si", "Si", "Si", "Si", "Si", "Si", "Si", "Si", "Si", "Si", "Si", "Si", "Si", "Si", "Si", "Si", "Si", "Si", "Si", "Si", "Si", "Si", "Pd", "Pd", "Si", "Pd", "Si", "Pd", "Si", "Pd", "Ta", "Si", "Pd", "Pd", "Pd", "Pd", "Ta", "Ta", "Pd", "Pd", "Pd", "Pd", "Ta", "Ta", "Pd", "Pd", "Pd", "Pd", "Ta", "Ta", "Pd", "Pd", "Pd", "Pd"], "cartesian_positions_angstrom": [[-3.052, 3.098, -17.623], [-6.904, 6.422, -17.45], [-5.676, 2.506, -16.839], [-1.954, 5.606, -16.815], [-0.684, 2.017, -16.18], [-4.578, 5.089, -16.14], [-3.476, 1.04, -15.771], [-7.186, 4.452, -15.41], [-2.342, 3.595, -15.139], [-5.966, 0.535, -14.988], [-0.873, 6.691, -15.02], [-4.667, 2.992, -14.061], [-2.815, 5.581, -13.885], [-6.986, 2.3, -13.82], [-5.277, 5.334, -13.638], [-2.288, 1.597, -13.492], [-0.908, 3.842, -13.004], [-7.568, 6.426, -12.913], [-3.912, 2.228, -11.67], [-2.02, 5.587, -11.492], [0.007, 2.178, -11.375], [-5.78, 5.529, -11.288], [-2.029, 3.314, -10.697], [-3.895, 0.083, -10.636], [-5.749, 3.287, -10.603], [-0.097, 6.634, -10.488], [-1.918, 3.335, -8.302], [-3.838, 6.682, -8.27], [-5.741, 3.318, -8.248], [-0.0, 6.66, -8.161], [-3.828, 4.454, -7.476], [0.01, 4.415, -7.47], [-1.933, 1.129, -7.457], [-5.749, 1.113, -7.448], [-5.77, 1.11, -5.104], [0.0, 4.442, -5.104], [-1.923, 1.11, -5.104], [-3.846, 4.442, -5.104], [-3.846, 2.221, -4.318], [-5.77, 5.552, -4.318], [0.0, 2.221, -4.318], [-1.923, 5.552, -4.318], [-3.846, 2.221, -1.963], [-5.77, 5.552, -1.963], [0.0, 2.221, -1.963], [-1.923, 5.552, -1.963], [-1.923, 3.331, -1.178], [-3.846, 6.662, -1.178], [-5.77, 3.331, -1.178], [0.0, 6.662, -1.178], [-1.923, 3.331, 1.178], [-3.846, 6.662, 1.178], [-5.77, 3.331, 1.178], [0.0, 6.662, 1.178], [0.0, 4.442, 1.963], [-1.923, 1.11, 1.963], [-3.846, 4.442, 1.963], [-5.77, 1.11, 1.963], [0.0, 4.442, 4.318], [-1.923, 1.11, 4.318], [-3.846, 4.442, 4.318], [-5.77, 1.11, 4.318], [-5.77, 5.552, 5.104], [0.0, 2.221, 5.104], [-1.923, 5.552, 5.104], [-3.846, 2.221, 5.104], [-3.853, 2.235, 7.456], [-5.773, 5.536, 7.463], [-0.004, 2.221, 7.467], [-1.925, 5.55, 7.466], [-3.859, 0.014, 8.2], [-7.684, -0.002, 8.247], [-1.925, 3.328, 8.262], [-5.78, 3.317, 8.28], [-3.893, 0.016, 10.535], [-7.664, 6.652, 10.618], [-1.954, 3.317, 10.629], [-5.855, 3.291, 10.668], [-3.889, 4.463, 11.297], [-1.961, 1.084, 11.376], [-0.067, 4.434, 11.497], [-5.728, 1.079, 11.604], [-0.118, 0.14, 13.107], [-5.439, 3.307, 13.258], [-3.643, 5.127, 13.532], [-0.446, 3.622, 13.702], [-2.46, 0.791, 13.718], [-5.067, 0.544, 13.938], [-6.588, 5.303, 14.453], [-3.008, 2.907, 14.556], [-1.713, 5.472, 15.235], [-5.992, 2.332, 15.402], [-0.699, 1.499, 15.609], [-4.585, 4.856, 15.726], [-3.392, 0.74, 16.329], [-7.294, 4.107, 16.446], [-6.141, 0.137, 16.956], [-2.264, 3.393, 17.107], [-4.995, 2.726, 17.568], [-1.105, 6.114, 17.692], [-3.846, 5.414, 18.279], [-0.03, 2.069, 18.287], [-2.73, 1.398, 18.943], [-6.563, 4.75, 18.959], [-5.467, 0.71, 19.475], [-1.587, 4.032, 19.615], [-4.358, 3.363, 20.137], [-0.462, 0.09, 20.243], [-3.189, 6.025, 20.797], [-7.068, 2.71, 20.866], [-5.88, 5.39, 21.471], [-2.067, 1.973, 21.549], [-4.822, 1.32, 22.054], [-0.854, 4.767, 22.138]]}, "structure_relaxed_in_r2scan": {"lattice_angstrom": [[0.0, 6.662, 0.0], [-7.693, 0.0, 0.0], [-0.632, 0.917, 40.228]], "species": ["Ta", "Ta", "Pd", "Pd", "Pd", "Pd", "Ta", "Ta", "Si", "Pd", "Si", "Pd", "Pd", "Si", "Si", "Pd", "Pd", "Pd", "Si", "Si", "Si", "Si", "Si", "Si", "Si", "Si", "Si", "Si", "Si", "Si", "Si", "Si", "Si", "Si", "Si", "Si", "Si", "Si", "Si", "Si", "Si", "Si", "Si", "Si", "Si", "Si", "Si", "Si", "Si", "Si", "Si", "Si", "Si", "Si", "Si", "Si", "Si", "Si", "Si", "Si", "Si", "Si", "Si", "Si", "Si", "Si", "Si", "Si", "Si", "Si", "Si", "Si", "Si", "Si", "Si", "Si", "Si", "Si", "Si", "Si", "Si", "Si", "Pd", "Pd", "Si", "Pd", "Si", "Pd", "Si", "Pd", "Ta", "Si", "Pd", "Pd", "Pd", "Pd", "Ta", "Ta", "Pd", "Pd", "Pd", "Pd", "Ta", "Ta", "Pd", "Pd", "Pd", "Pd", "Ta", "Ta", "Pd", "Pd", "Pd", "Pd"], "cartesian_positions_angstrom": [[-3.014, 3.057, -17.609], [-6.834, 6.375, -17.465], [-5.641, 2.453, -16.831], [-1.915, 5.563, -16.797], [-0.656, 1.979, -16.178], [-4.536, 5.05, -16.124], [-3.435, 1.023, -15.764], [-7.115, 4.373, -15.445], [-2.313, 3.559, -15.124], [-5.981, 0.48, -14.955], [-0.868, 6.656, -15.006], [-4.627, 2.935, -14.065], [-2.881, 5.521, -13.872], [-6.936, 2.302, -13.771], [-5.328, 5.255, -13.625], [-2.294, 1.534, -13.461], [-0.909, 3.834, -13.006], [-7.617, 6.458, -12.89], [-3.92, 2.231, -11.665], [-2.046, 5.598, -11.475], [0.001, 2.2, -11.361], [-5.798, 5.551, -11.296], [-2.043, 3.326, -10.699], [-3.908, 0.091, -10.637], [-5.748, 3.305, -10.612], [-0.124, 6.646, -10.486], [-1.923, 3.349, -8.304], [-3.848, 6.694, -8.271], [-5.749, 3.335, -8.252], [-0.007, 6.674, -8.163], [-3.833, 4.464, -7.478], [0.003, 4.427, -7.472], [-1.942, 1.14, -7.458], [-5.755, 1.124, -7.45], [-5.77, 1.11, -5.104], [0.0, 4.442, -5.104], [-1.923, 1.11, -5.104], [-3.846, 4.442, -5.104], [-3.846, 2.221, -4.318], [-5.77, 5.552, -4.318], [0.0, 2.221, -4.318], [-1.923, 5.552, -4.318], [-3.846, 2.221, -1.963], [-5.77, 5.552, -1.963], [0.0, 2.221, -1.963], [-1.923, 5.552, -1.963], [-1.923, 3.331, -1.178], [-3.846, 6.662, -1.178], [-5.77, 3.331, -1.178], [0.0, 6.662, -1.178], [-1.923, 3.331, 1.178], [-3.846, 6.662, 1.178], [-5.77, 3.331, 1.178], [0.0, 6.662, 1.178], [0.0, 4.442, 1.963], [-1.923, 1.11, 1.963], [-3.846, 4.442, 1.963], [-5.77, 1.11, 1.963], [0.0, 4.442, 4.318], [-1.923, 1.11, 4.318], [-3.846, 4.442, 4.318], [-5.77, 1.11, 4.318], [-5.77, 5.552, 5.104], [0.0, 2.221, 5.104], [-1.923, 5.552, 5.104], [-3.846, 2.221, 5.104], [-3.859, 2.239, 7.458], [-5.78, 5.54, 7.464], [-0.008, 2.23, 7.468], [-1.932, 5.551, 7.47], [-3.866, 0.015, 8.204], [-7.694, 0.005, 8.24], [-1.932, 3.327, 8.268], [-5.785, 3.322, 8.29], [-3.917, 0.02, 10.536], [-7.665, 6.653, 10.599], [-1.971, 3.303, 10.642], [-5.866, 3.277, 10.682], [-3.893, 4.465, 11.298], [-1.98, 1.065, 11.375], [-0.088, 4.439, 11.463], [-5.748, 1.064, 11.609], [-0.139, 0.022, 13.062], [-5.46, 3.385, 13.241], [-3.63, 5.111, 13.541], [-0.47, 3.688, 13.693], [-2.434, 0.782, 13.732], [-5.086, 0.548, 13.946], [-6.611, 5.337, 14.518], [-3.028, 2.896, 14.519], [-1.778, 5.465, 15.272], [-5.87, 2.382, 15.43], [-0.648, 1.52, 15.553], [-4.595, 4.837, 15.734], [-3.377, 0.787, 16.296], [-7.306, 4.096, 16.446], [-6.113, 0.15, 16.965], [-2.255, 3.362, 17.061], [-4.961, 2.752, 17.616], [-1.069, 6.168, 17.668], [-3.781, 5.425, 18.256], [-0.003, 2.083, 18.267], [-2.683, 1.406, 18.966], [-6.527, 4.755, 18.951], [-5.433, 0.715, 19.461], [-1.582, 4.035, 19.576], [-4.343, 3.358, 20.156], [-0.428, 0.067, 20.248], [-3.159, 5.997, 20.78], [-7.058, 2.714, 20.831], [-5.868, 5.377, 21.474], [-2.058, 1.966, 21.549], [-4.819, 1.3, 22.068], [-0.844, 4.748, 22.132]]}}, {"contact_face": "(001)", "contact_strains_percent": [0.3, -5.3], "area_angstrom2": 115.3, "formula": "Pd91Si127Ta33", "electron_barrier_eV": 0.63, "hole_barrier_eV": 0.49, "interface_energy_J_per_m2": -0.01, "depth_of_the_deepest_atom_whose_bonding_differs_from_the_bulks_angstrom": 3.9, "k_mesh": [4, 4, 1], "largest_force_eV_per_angstrom": 0.092, "relaxation_settled": true, "thickest_mixed_layer_angstrom": 1.8, "contact_atoms": 124, "contact_atoms_over_3.6_angstrom_from_the_semiconductors": 75, "structure_from_the_learned_potential": {"lattice_angstrom": [[11.539, 0.0, 0.0], [-5.77, 9.993, 0.0], [3.362, -3.592, 37.62]], "species": ["Ta", "Ta", "Ta", "Ta", "Ta", "Ta", "Ta", "Ta", "Ta", "Ta", "Ta", "Pd", "Pd", "Pd", "Pd", "Pd", "Pd", "Pd", "Pd", "Pd", "Pd", "Pd", "Si", "Si", "Pd", "Pd", "Pd", "Pd", "Pd", "Pd", "Pd", "Pd", "Pd", "Si", "Si", "Si", "Si", "Si", "Si", "Si", "Pd", "Pd", "Pd", "Pd", "Si", "Si", "Si", "Si", "Si", "Si", "Si", "Si", "Si", "Si", "Si", "Si", "Si", "Si", "Si", "Si", "Si", "Si", "Si", "Si", "Si", "Si", "Si", "Si", "Si", "Si", "Si", "Si", "Si", "Si", "Si", "Si", "Si", "Si", "Si", "Si", "Si", "Si", "Si", "Si", "Si", "Si", "Si", "Si", "Si", "Si", "Si", "Si", "Si", "Si", "Si", "Si", "Si", "Si", "Si", "Si", "Si", "Si", "Si", "Si", "Si", "Si", "Si", "Si", "Si", "Si", "Si", "Si", "Si", "Si", "Si", "Si", "Si", "Si", "Si", "Si", "Si", "Si", "Si", "Si", "Si", "Si", "Si", "Si", "Si", "Si", "Si", "Si", "Si", "Si", "Si", "Si", "Si", "Si", "Si", "Si", "Si", "Si", "Si", "Si", "Si", "Si", "Si", "Si", "Si", "Si", "Si", "Si", "Pd", "Si", "Si", "Si", "Si", "Pd", "Si", "Si", "Pd", "Pd", "Si", "Pd", "Si", "Si", "Si", "Pd", "Pd", "Pd", "Pd", "Pd", "Pd", "Pd", "Pd", "Pd", "Pd", "Pd", "Pd", "Pd", "Pd", "Pd", "Pd", "Pd", "Pd", "Ta", "Ta", "Ta", "Ta", "Ta", "Ta", "Ta", "Ta", "Ta", "Ta", "Ta", "Pd", "Pd", "Pd", "Pd", "Pd", "Pd", "Pd", "Pd", "Pd", "Pd", "Pd", "Pd", "Pd", "Pd", "Pd", "Pd", "Pd", "Pd", "Pd", "Pd", "Pd", "Pd", "Ta", "Ta", "Ta", "Ta", "Ta", "Ta", "Ta", "Ta", "Ta", "Ta", "Ta", "Pd", "Pd", "Pd", "Pd", "Pd", "Pd", "Pd", "Pd", "Pd", "Pd", "Pd", "Pd", "Pd", "Pd", "Pd", "Pd", "Pd", "Pd", "Pd", "Pd", "Pd", "Pd"], "cartesian_positions_angstrom": [[8.961, 3.077, -14.456], [6.331, 4.016, -14.438], [2.676, 1.282, -14.383], [1.074, 5.804, -14.372], [2.128, 9.442, -14.359], [3.724, 4.918, -14.381], [-4.145, 7.634, -14.358], [0.03, 2.172, -14.385], [4.751, 8.543, -14.361], [-1.543, 6.736, -14.342], [5.293, 0.342, -14.344], [1.88, 3.542, -12.983], [-4.93, 9.916, -12.963], [-0.802, 4.46, -12.959], [7.165, 1.752, -12.973], [2.899, 7.15, -12.935], [4.565, 2.63, -12.952], [-2.323, 9.004, -12.927], [0.315, 8.063, -12.904], [8.112, 5.29, -12.911], [5.563, 6.35, -12.918], [9.727, 0.779, -12.912], [9.065, 2.843, -11.652], [6.174, 4.347, -11.581], [4.738, 8.582, -11.46], [3.751, 4.819, -11.409], [0.022, 2.303, -11.387], [-1.614, 6.715, -11.384], [5.369, 0.365, -11.397], [2.663, 1.263, -11.323], [1.086, 5.747, -11.225], [-4.076, 7.87, -10.973], [2.075, 9.232, -10.868], [0.559, 0.079, -10.529], [3.18, 7.026, -10.507], [1.948, 3.489, -10.483], [4.546, 2.634, -10.489], [-0.903, 4.465, -10.498], [-2.174, 9.11, -10.434], [0.183, 7.938, -10.416], [6.975, 2.398, -10.318], [8.238, 4.816, -10.109], [9.636, 1.146, -9.877], [5.595, 6.214, -9.959], [-3.864, 6.724, -8.531], [7.741, 0.017, -8.511], [-1.897, 3.436, -8.352], [5.702, 3.194, -8.273], [0.055, 6.839, -8.249], [11.546, 0.026, -8.218], [-1.955, 9.91, -8.202], [3.807, 6.654, -8.206], [1.894, 3.36, -8.151], [7.627, 4.48, -7.558], [5.781, 7.768, -7.511], [5.799, 0.999, -7.487], [0.003, 4.558, -7.474], [9.599, 1.165, -7.463], [1.929, 1.118, -7.44], [3.838, 4.426, -7.448], [-1.978, 7.715, -7.433], [1.972, 7.889, -7.422], [7.693, 4.442, -5.104], [5.77, 7.773, -5.104], [9.616, 1.11, -5.104], [0.0, 4.442, -5.104], [-1.923, 7.773, -5.104], [1.923, 1.11, -5.104], [3.846, 4.442, -5.104], [1.923, 7.773, -5.104], [5.77, 1.11, -5.104], [-1.923, 5.552, -4.318], [-3.846, 8.883, -4.318], [0.0, 2.221, -4.318], [1.923, 5.552, -4.318], [0.0, 8.883, -4.318], [3.846, 2.221, -4.318], [5.77, 5.552, -4.318], [3.846, 8.883, -4.318], [7.693, 2.221, -4.318], [-1.923, 5.552, -1.963], [-3.846, 8.883, -1.963], [0.0, 2.221, -1.963], [1.923, 5.552, -1.963], [0.0, 8.883, -1.963], [3.846, 2.221, -1.963], [5.77, 5.552, -1.963], [3.846, 8.883, -1.963], [7.693, 2.221, -1.963], [0.0, 6.662, -1.178], [-1.923, 9.993, -1.178], [1.923, 3.331, -1.178], [3.846, 6.662, -1.178], [1.923, 9.993, -1.178], [5.77, 3.331, -1.178], [-3.846, 6.662, -1.178], [0.0, 0.0, -1.178], [-1.923, 3.331, -1.178], [0.0, 6.662, 1.178], [-1.923, 9.993, 1.178], [1.923, 3.331, 1.178], [3.846, 6.662, 1.178], [1.923, 9.993, 1.178], [5.77, 3.331, 1.178], [-3.846, 6.662, 1.178], [5.77, 9.993, 1.178], [-1.923, 3.331, 1.178], [1.923, 7.773, 1.963], [5.77, 1.11, 1.963], [3.846, 4.442, 1.963], [5.77, 7.773, 1.963], [9.616, 1.11, 1.963], [7.693, 4.442, 1.963], [-1.923, 7.773, 1.963], [1.923, 1.11, 1.963], [0.0, 4.442, 1.963], [1.923, 7.773, 4.318], [5.77, 1.11, 4.318], [3.846, 4.442, 4.318], [5.77, 7.773, 4.318], [9.616, 1.11, 4.318], [7.693, 4.442, 4.318], [-1.923, 7.773, 4.318], [1.923, 1.11, 4.318], [0.0, 4.442, 4.318], [3.846, 8.883, 5.104], [7.693, 2.221, 5.104], [5.77, 5.552, 5.104], [-3.846, 8.883, 5.104], [0.0, 2.221, 5.104], [-1.923, 5.552, 5.104], [0.0, 8.883, 5.104], [3.846, 2.221, 5.104], [1.923, 5.552, 5.104], [-3.821, 8.921, 7.408], [7.671, 2.158, 7.446], [3.871, 2.308, 7.438], [3.923, 8.849, 7.469], [-0.012, 8.841, 7.453], [5.736, 5.606, 7.474], [0.008, 2.212, 7.495], [1.878, 5.541, 7.497], [-1.945, 5.531, 7.532], [3.86, 0.083, 8.122], [1.953, 9.898, 8.154], [-3.872, 6.722, 8.21], [5.822, 3.391, 8.274], [9.555, 3.254, 8.263], [-5.693, 9.985, 8.328], [1.948, 3.32, 8.376], [3.78, 6.648, 8.392], [-0.024, 6.669, 8.399], [3.833, 4.471, 9.92], [3.198, 0.608, 10.324], [1.97, 9.232, 10.413], [-4.042, 7.068, 10.548], [9.018, 2.787, 10.564], [-4.859, 9.927, 10.619], [6.139, 3.603, 10.675], [-1.682, 6.252, 10.798], [3.173, 7.168, 10.722], [1.866, 2.693, 10.755], [-0.323, 1.931, 10.843], [0.428, 7.154, 10.757], [-0.321, 9.745, 10.933], [5.275, 8.104, 10.938], [1.859, 5.093, 11.12], [7.194, 1.414, 11.492], [-2.311, 8.501, 11.556], [9.737, 0.188, 11.52], [8.15, 4.818, 11.548], [-0.525, 4.208, 11.588], [5.574, 5.829, 11.618], [4.507, 2.12, 11.614], [3.602, 4.47, 13.035], [2.024, 8.862, 13.068], [2.569, 0.775, 13.105], [-4.18, 7.256, 13.162], [8.993, 2.692, 13.153], [0.021, 1.744, 13.182], [6.29, 3.551, 13.176], [-1.543, 6.355, 13.227], [4.731, 8.094, 13.238], [-0.531, 9.898, 13.261], [1.1, 5.598, 13.271], [9.68, 0.372, 14.564], [4.42, 2.203, 14.552], [5.51, 5.805, 14.564], [7.104, 1.299, 14.565], [1.828, 3.15, 14.581], [8.138, 4.947, 14.593], [-0.753, 4.058, 14.618], [-2.394, 8.59, 14.661], [-5.003, 9.492, 14.672], [2.923, 6.762, 14.706], [0.24, 7.715, 14.757], [1.048, 5.407, 16.078], [2.616, 0.889, 16.027], [3.673, 4.47, 16.01], [-1.587, 6.301, 16.073], [-0.531, 9.992, 16.067], [6.288, 3.554, 15.99], [2.106, 9.058, 16.05], [8.924, 2.67, 15.995], [4.725, 8.123, 16.073], [-0.008, 1.773, 16.027], [7.326, 7.192, 16.029], [2.88, 6.765, 17.515], [4.455, 2.238, 17.504], [5.495, 5.832, 17.493], [0.255, 7.691, 17.523], [7.092, 1.329, 17.505], [8.112, 4.922, 17.493], [9.712, 0.414, 17.502], [-0.8, 4.032, 17.506], [-4.974, 9.496, 17.501], [1.829, 3.136, 17.492], [-2.37, 8.59, 17.504], [4.718, 8.121, 18.932], [6.287, 3.579, 18.929], [7.332, 7.206, 18.918], [2.098, 9.04, 18.938], [8.918, 2.673, 18.932], [-1.591, 6.307, 18.934], [0.004, 1.77, 18.931], [1.033, 5.403, 18.938], [2.623, 0.866, 18.931], [3.659, 4.493, 18.93], [-0.529, 9.954, 18.938], [2.871, 6.757, 20.36], [4.457, 2.233, 20.361], [5.494, 5.844, 20.358], [0.251, 7.675, 20.361], [7.082, 1.321, 20.365], [8.119, 4.944, 20.355], [9.706, 0.411, 20.354], [-0.79, 4.048, 20.363], [-4.985, 9.488, 20.346], [1.835, 3.143, 20.358], [-2.371, 8.581, 20.359], [4.706, 8.107, 21.812], [6.284, 3.587, 21.841], [7.333, 7.199, 21.82], [2.095, 9.03, 21.823], [8.914, 2.699, 21.826], [-1.58, 6.309, 21.835], [0.003, 1.793, 21.821], [1.043, 5.408, 21.842], [2.617, 0.875, 21.818], [3.661, 4.488, 21.846], [-0.53, 9.95, 21.824]]}, "structure_relaxed_in_r2scan": {"lattice_angstrom": [[11.539, 0.0, 0.0], [-5.77, 9.993, 0.0], [3.37, -3.595, 37.618]], "species": ["Ta", "Ta", "Ta", "Ta", "Ta", "Ta", "Ta", "Ta", "Ta", "Ta", "Ta", "Pd", "Pd", "Pd", "Pd", "Pd", "Pd", "Pd", "Pd", "Pd", "Pd", "Pd", "Si", "Si", "Pd", "Pd", "Pd", "Pd", "Pd", "Pd", "Pd", "Pd", "Pd", "Si", "Si", "Si", "Si", "Si", "Si", "Si", "Pd", "Pd", "Pd", "Pd", "Si", "Si", "Si", "Si", "Si", "Si", "Si", "Si", "Si", "Si", "Si", "Si", "Si", "Si", "Si", "Si", "Si", "Si", "Si", "Si", "Si", "Si", "Si", "Si", "Si", "Si", "Si", "Si", "Si", "Si", "Si", "Si", "Si", "Si", "Si", "Si", "Si", "Si", "Si", "Si", "Si", "Si", "Si", "Si", "Si", "Si", "Si", "Si", "Si", "Si", "Si", "Si", "Si", "Si", "Si", "Si", "Si", "Si", "Si", "Si", "Si", "Si", "Si", "Si", "Si", "Si", "Si", "Si", "Si", "Si", "Si", "Si", "Si", "Si", "Si", "Si", "Si", "Si", "Si", "Si", "Si", "Si", "Si", "Si", "Si", "Si", "Si", "Si", "Si", "Si", "Si", "Si", "Si", "Si", "Si", "Si", "Si", "Si", "Si", "Si", "Si", "Si", "Si", "Si", "Si", "Si", "Si", "Si", "Pd", "Si", "Si", "Si", "Si", "Pd", "Si", "Si", "Pd", "Pd", "Si", "Pd", "Si", "Si", "Si", "Pd", "Pd", "Pd", "Pd", "Pd", "Pd", "Pd", "Pd", "Pd", "Pd", "Pd", "Pd", "Pd", "Pd", "Pd", "Pd", "Pd", "Pd", "Ta", "Ta", "Ta", "Ta", "Ta", "Ta", "Ta", "Ta", "Ta", "Ta", "Ta", "Pd", "Pd", "Pd", "Pd", "Pd", "Pd", "Pd", "Pd", "Pd", "Pd", "Pd", "Pd", "Pd", "Pd", "Pd", "Pd", "Pd", "Pd", "Pd", "Pd", "Pd", "Pd", "Ta", "Ta", "Ta", "Ta", "Ta", "Ta", "Ta", "Ta", "Ta", "Ta", "Ta", "Pd", "Pd", "Pd", "Pd", "Pd", "Pd", "Pd", "Pd", "Pd", "Pd", "Pd", "Pd", "Pd", "Pd", "Pd", "Pd", "Pd", "Pd", "Pd", "Pd", "Pd", "Pd"], "cartesian_positions_angstrom": [[8.981, 3.083, -14.518], [6.31, 4.02, -14.48], [2.67, 1.271, -14.39], [1.081, 5.824, -14.398], [2.11, 9.478, -14.36], [3.709, 4.935, -14.402], [-4.123, 7.612, -14.365], [0.048, 2.154, -14.388], [4.743, 8.558, -14.342], [-1.541, 6.712, -14.333], [5.296, 0.361, -14.344], [1.878, 3.546, -12.982], [-4.955, 9.917, -12.961], [-0.794, 4.428, -12.967], [7.175, 1.85, -13.0], [2.921, 7.146, -12.945], [4.554, 2.664, -12.968], [-2.334, 9.012, -12.938], [0.329, 8.05, -12.915], [8.1, 5.189, -12.922], [5.592, 6.353, -12.914], [9.702, 0.814, -12.895], [9.043, 2.852, -11.658], [6.156, 4.419, -11.534], [4.716, 8.605, -11.459], [3.737, 4.86, -11.4], [0.039, 2.261, -11.356], [-1.609, 6.655, -11.452], [5.384, 0.413, -11.493], [2.672, 1.256, -11.336], [1.082, 5.759, -11.208], [-4.025, 7.851, -10.962], [2.051, 9.267, -10.849], [0.623, -0.004, -10.53], [3.151, 7.071, -10.522], [1.97, 3.484, -10.478], [4.514, 2.641, -10.509], [-0.87, 4.453, -10.518], [-2.122, 9.115, -10.436], [0.131, 7.972, -10.443], [6.913, 2.444, -10.32], [8.279, 4.794, -10.098], [9.58, 1.231, -9.865], [5.578, 6.272, -9.944], [-3.876, 6.718, -8.492], [7.728, -0.007, -8.479], [-1.916, 3.427, -8.321], [5.737, 3.184, -8.252], [0.04, 6.823, -8.264], [11.535, 0.035, -8.22], [-1.959, 9.915, -8.195], [3.822, 6.643, -8.213], [1.885, 3.356, -8.154], [7.622, 4.486, -7.526], [5.791, 7.782, -7.507], [5.8, 0.985, -7.477], [-0.01, 4.55, -7.477], [9.579, 1.149, -7.457], [1.922, 1.116, -7.441], [3.853, 4.412, -7.467], [-1.989, 7.709, -7.436], [1.97, 7.865, -7.429], [7.693, 4.442, -5.104], [5.77, 7.773, -5.104], [9.616, 1.11, -5.104], [0.0, 4.442, -5.104], [-1.923, 7.773, -5.104], [1.923, 1.11, -5.104], [3.846, 4.442, -5.104], [1.923, 7.773, -5.104], [5.77, 1.11, -5.104], [-1.923, 5.552, -4.318], [-3.846, 8.883, -4.318], [0.0, 2.221, -4.318], [1.923, 5.552, -4.318], [0.0, 8.883, -4.318], [3.846, 2.221, -4.318], [5.77, 5.552, -4.318], [3.846, 8.883, -4.318], [7.693, 2.221, -4.318], [-1.923, 5.552, -1.963], [-3.846, 8.883, -1.963], [0.0, 2.221, -1.963], [1.923, 5.552, -1.963], [0.0, 8.883, -1.963], [3.846, 2.221, -1.963], [5.77, 5.552, -1.963], [3.846, 8.883, -1.963], [7.693, 2.221, -1.963], [0.0, 6.662, -1.178], [-1.923, 9.993, -1.178], [1.923, 3.331, -1.178], [3.846, 6.662, -1.178], [1.923, 9.993, -1.178], [5.77, 3.331, -1.178], [-3.846, 6.662, -1.178], [0.0, 0.0, -1.178], [-1.923, 3.331, -1.178], [0.0, 6.662, 1.178], [-1.923, 9.993, 1.178], [1.923, 3.331, 1.178], [3.846, 6.662, 1.178], [1.923, 9.993, 1.178], [5.77, 3.331, 1.178], [-3.846, 6.662, 1.178], [5.77, 9.993, 1.178], [-1.923, 3.331, 1.178], [1.923, 7.773, 1.963], [5.77, 1.11, 1.963], [3.846, 4.442, 1.963], [5.77, 7.773, 1.963], [9.616, 1.11, 1.963], [7.693, 4.442, 1.963], [-1.923, 7.773, 1.963], [1.923, 1.11, 1.963], [0.0, 4.442, 1.963], [1.923, 7.773, 4.318], [5.77, 1.11, 4.318], [3.846, 4.442, 4.318], [5.77, 7.773, 4.318], [9.616, 1.11, 4.318], [7.693, 4.442, 4.318], [-1.923, 7.773, 4.318], [1.923, 1.11, 4.318], [0.0, 4.442, 4.318], [3.846, 8.883, 5.104], [7.693, 2.221, 5.104], [5.77, 5.552, 5.104], [-3.846, 8.883, 5.104], [0.0, 2.221, 5.104], [-1.923, 5.552, 5.104], [0.0, 8.883, 5.104], [3.846, 2.221, 5.104], [1.923, 5.552, 5.104], [-3.828, 8.93, 7.415], [7.659, 2.154, 7.459], [3.849, 2.319, 7.445], [3.921, 8.836, 7.471], [-0.016, 8.849, 7.467], [5.72, 5.613, 7.472], [0.001, 2.22, 7.494], [1.868, 5.548, 7.492], [-1.952, 5.55, 7.525], [3.848, 0.094, 8.142], [1.964, 9.896, 8.182], [-3.889, 6.73, 8.213], [5.802, 3.402, 8.272], [9.543, 3.275, 8.241], [-5.713, 9.992, 8.312], [1.925, 3.338, 8.361], [3.77, 6.641, 8.394], [-0.031, 6.669, 8.387], [3.895, 4.42, 9.931], [3.192, 0.615, 10.349], [1.929, 9.176, 10.432], [-4.018, 7.064, 10.546], [9.011, 2.829, 10.533], [-4.868, 9.921, 10.626], [6.183, 3.599, 10.701], [-1.677, 6.27, 10.81], [3.196, 7.138, 10.749], [1.847, 2.686, 10.745], [-0.358, 1.918, 10.852], [0.462, 7.09, 10.733], [-0.334, 9.764, 10.946], [5.284, 8.091, 10.903], [1.934, 5.063, 11.138], [7.216, 1.394, 11.493], [-2.3, 8.504, 11.595], [9.752, 0.148, 11.527], [8.172, 4.827, 11.562], [-0.487, 4.2, 11.583], [5.578, 5.833, 11.626], [4.544, 2.115, 11.619], [3.611, 4.458, 13.04], [2.04, 8.886, 13.077], [2.605, 0.798, 13.088], [-4.156, 7.228, 13.156], [9.005, 2.692, 13.132], [0.045, 1.727, 13.174], [6.295, 3.56, 13.182], [-1.531, 6.33, 13.224], [4.759, 8.099, 13.224], [-0.505, 9.916, 13.26], [1.102, 5.596, 13.262], [9.7, 0.364, 14.561], [4.428, 2.212, 14.541], [5.514, 5.807, 14.558], [7.115, 1.307, 14.587], [1.832, 3.162, 14.612], [8.156, 4.946, 14.616], [-0.735, 4.037, 14.6], [-2.374, 8.592, 14.645], [-4.978, 9.48, 14.65], [2.934, 6.776, 14.689], [0.246, 7.714, 14.715], [1.053, 5.405, 16.059], [2.623, 0.884, 16.011], [3.68, 4.485, 15.994], [-1.573, 6.302, 16.051], [-0.519, 9.986, 16.052], [6.298, 3.554, 15.982], [2.114, 9.059, 16.026], [8.933, 2.66, 15.977], [4.732, 8.121, 16.048], [0.005, 1.76, 15.998], [7.337, 7.192, 16.016], [2.887, 6.763, 17.5], [4.464, 2.239, 17.508], [5.509, 5.83, 17.492], [0.261, 7.695, 17.508], [7.098, 1.329, 17.509], [8.124, 4.922, 17.488], [9.716, 0.414, 17.497], [-0.79, 4.022, 17.494], [-4.97, 9.491, 17.486], [1.838, 3.137, 17.488], [-2.364, 8.588, 17.502], [4.718, 8.126, 18.917], [6.297, 3.585, 18.925], [7.34, 7.206, 18.909], [2.102, 9.04, 18.933], [8.927, 2.678, 18.922], [-1.577, 6.303, 18.918], [0.017, 1.768, 18.917], [1.038, 5.401, 18.93], [2.635, 0.867, 18.919], [3.665, 4.497, 18.92], [-0.518, 9.955, 18.94], [2.876, 6.754, 20.34], [4.466, 2.24, 20.352], [5.498, 5.85, 20.343], [0.257, 7.662, 20.351], [7.086, 1.328, 20.36], [8.126, 4.949, 20.339], [9.708, 0.419, 20.337], [-0.782, 4.041, 20.345], [-4.978, 9.482, 20.321], [1.842, 3.142, 20.342], [-2.361, 8.57, 20.351], [4.714, 8.114, 21.801], [6.29, 3.611, 21.842], [7.343, 7.192, 21.823], [2.091, 9.03, 21.813], [8.916, 2.716, 21.832], [-1.569, 6.285, 21.838], [0.006, 1.785, 21.816], [1.053, 5.397, 21.851], [2.633, 0.868, 21.806], [3.666, 4.497, 21.854], [-0.526, 9.944, 21.823]]}}, {"contact_face": "(112)", "contact_strains_percent": [6.2, 4.7], "area_angstrom2": 51.3, "formula": "Pd31Si58Ta12", "electron_barrier_eV": 0.72, "hole_barrier_eV": 0.4, "interface_energy_J_per_m2": -0.18, "rough_electron_barriers_at_the_semiconductors_upper_and_lower_faces_from_the_field_in_its_middle_eV": [0.58, 0.85], "depth_of_the_deepest_atom_whose_bonding_differs_from_the_bulks_angstrom": 3.9, "k_mesh": [4, 4, 1], "largest_force_eV_per_angstrom": 0.115, "relaxation_settled": true, "thickest_mixed_layer_angstrom": 2.5, "contact_atoms": 43, "contact_atoms_over_3.6_angstrom_from_the_semiconductors": 16, "structure_from_the_learned_potential": {"lattice_angstrom": [[0.0, 6.662, 0.0], [-7.693, 0.0, 0.0], [-3.79, 2.215, 34.999]], "species": ["Ta", "Ta", "Pd", "Pd", "Pd", "Pd", "Ta", "Ta", "Si", "Si", "Si", "Si", "Si", "Si", "Pd", "Pd", "Si", "Pd", "Pd", "Pd", "Si", "Si", "Si", "Si", "Si", "Si", "Si", "Si", "Si", "Si", "Si", "Si", "Si", "Si", "Si", "Si", "Si", "Si", "Si", "Si", "Si", "Si", "Si", "Si", "Si", "Si", "Si", "Si", "Si", "Si", "Si", "Si", "Si", "Si", "Si", "Si", "Si", "Si", "Si", "Si", "Si", "Si", "Si", "Si", "Si", "Si", "Si", "Si", "Pd", "Pd", "Pd", "Si", "Si", "Pd", "Si", "Pd", "Pd", "Ta", "Ta", "Pd", "Pd", "Pd", "Pd", "Ta", "Ta", "Pd", "Pd", "Pd", "Pd", "Ta", "Ta", "Pd", "Pd", "Pd", "Pd", "Ta", "Ta", "Pd", "Pd", "Pd", "Pd"], "cartesian_positions_angstrom": [[-5.189, 1.418, -15.116], [-1.308, 4.641, -14.978], [-2.523, 2.061, -14.36], [-6.3, 5.416, -14.334], [0.202, 2.537, -13.726], [-3.8, 6.177, -13.473], [-0.954, 0.063, -13.162], [-4.77, 3.326, -12.968], [-5.996, 0.747, -12.688], [-2.302, 4.475, -12.53], [-7.372, 4.468, -12.341], [-2.948, 1.462, -12.089], [-0.672, 1.873, -11.238], [-4.578, 5.457, -11.223], [-7.218, -0.156, -10.707], [-2.405, 6.189, -10.609], [-5.695, 3.499, -10.515], [-2.959, 3.319, -10.572], [-4.756, 1.15, -10.571], [-0.354, 3.92, -10.098], [-3.76, 0.034, -8.396], [-7.649, 6.659, -8.351], [-1.993, 3.314, -8.256], [-5.792, 3.362, -8.156], [-5.722, 1.089, -7.512], [-1.871, 1.1, -7.472], [-3.853, 4.509, -7.466], [-7.751, 4.482, -7.452], [-5.77, 1.11, -5.104], [0.0, 4.442, -5.104], [-1.923, 1.11, -5.104], [-3.846, 4.442, -5.104], [-3.846, 2.221, -4.318], [-5.77, 5.552, -4.318], [0.0, 2.221, -4.318], [-1.923, 5.552, -4.318], [-3.846, 2.221, -1.963], [-5.77, 5.552, -1.963], [0.0, 2.221, -1.963], [-1.923, 5.552, -1.963], [-1.923, 3.331, -1.178], [-3.846, 6.662, -1.178], [-5.77, 3.331, -1.178], [0.0, 6.662, -1.178], [-1.923, 3.331, 1.178], [-3.846, 6.662, 1.178], [-5.77, 3.331, 1.178], [0.0, 6.662, 1.178], [0.0, 4.442, 1.963], [-1.923, 1.11, 1.963], [-3.846, 4.442, 1.963], [-5.77, 1.11, 1.963], [0.0, 4.442, 4.318], [-1.923, 1.11, 4.318], [-3.846, 4.442, 4.318], [-5.77, 1.11, 4.318], [-5.77, 5.552, 5.104], [0.0, 2.221, 5.104], [-1.923, 5.552, 5.104], [-3.846, 2.221, 5.104], [-3.87, 2.149, 7.449], [-7.687, 2.119, 7.442], [-1.906, 5.529, 7.485], [-5.852, 5.534, 7.485], [-1.882, 3.292, 8.188], [-5.812, 3.307, 8.231], [-3.859, 6.595, 8.276], [-0.078, 6.662, 8.488], [-3.688, 2.717, 9.877], [-5.79, 5.94, 10.013], [-6.539, 3.332, 10.475], [-1.234, 2.883, 10.503], [-3.405, 0.08, 10.688], [-0.819, 0.5, 10.806], [-4.542, 4.26, 11.524], [-2.099, 4.783, 11.634], [-5.755, 1.266, 11.813], [-7.08, 5.381, 12.354], [-3.098, 2.003, 12.466], [-0.419, 2.787, 12.848], [-4.216, 6.107, 13.041], [-1.464, 0.107, 13.575], [-5.414, 3.437, 13.61], [-2.659, 4.142, 14.26], [-6.517, 0.822, 14.305], [-3.812, 1.507, 14.939], [0.066, 4.79, 14.859], [-4.93, 5.462, 15.559], [-1.062, 2.156, 15.486], [-6.059, 2.807, 16.233], [-2.221, 6.167, 16.144], [-3.298, 3.541, 16.796], [-7.207, 0.176, 16.819], [-4.477, 0.815, 17.466], [-0.571, 4.193, 17.429], [-5.562, 4.865, 18.087], [-1.732, 1.529, 18.041], [-2.853, 5.575, 18.729], [-6.742, 2.178, 18.789], [-4.009, 2.848, 19.312], [-7.851, 6.259, 19.437]]}, "structure_relaxed_in_r2scan": {"lattice_angstrom": [[0.0, 6.662, 0.0], [-7.693, 0.0, 0.0], [-3.751, 2.289, 34.997]], "species": ["Ta", "Ta", "Pd", "Pd", "Pd", "Pd", "Ta", "Ta", "Si", "Si", "Si", "Si", "Si", "Si", "Pd", "Pd", "Si", "Pd", "Pd", "Pd", "Si", "Si", "Si", "Si", "Si", "Si", "Si", "Si", "Si", "Si", "Si", "Si", "Si", "Si", "Si", "Si", "Si", "Si", "Si", "Si", "Si", "Si", "Si", "Si", "Si", "Si", "Si", "Si", "Si", "Si", "Si", "Si", "Si", "Si", "Si", "Si", "Si", "Si", "Si", "Si", "Si", "Si", "Si", "Si", "Si", "Si", "Si", "Si", "Pd", "Pd", "Pd", "Si", "Si", "Pd", "Si", "Pd", "Pd", "Ta", "Ta", "Pd", "Pd", "Pd", "Pd", "Ta", "Ta", "Pd", "Pd", "Pd", "Pd", "Ta", "Ta", "Pd", "Pd", "Pd", "Pd", "Ta", "Ta", "Pd", "Pd", "Pd", "Pd"], "cartesian_positions_angstrom": [[-5.227, 1.346, -15.13], [-1.396, 4.574, -14.965], [-2.531, 1.935, -14.449], [-6.33, 5.333, -14.362], [0.21, 2.511, -13.751], [-3.786, 6.084, -13.546], [-0.937, 0.023, -13.128], [-4.708, 3.238, -12.974], [-5.975, 0.661, -12.709], [-2.288, 4.471, -12.451], [-7.296, 4.399, -12.357], [-3.01, 1.363, -12.169], [-0.794, 1.74, -11.164], [-4.646, 5.409, -11.271], [-7.228, -0.23, -10.694], [-2.479, 6.118, -10.597], [-5.701, 3.429, -10.504], [-2.965, 3.195, -10.553], [-4.783, 1.101, -10.56], [-0.366, 3.836, -10.164], [-3.758, 0.074, -8.373], [-7.655, 6.709, -8.329], [-1.988, 3.337, -8.262], [-5.772, 3.399, -8.138], [-5.721, 1.12, -7.5], [-1.873, 1.132, -7.463], [-3.839, 4.546, -7.46], [-7.747, 4.506, -7.466], [-5.77, 1.11, -5.104], [0.0, 4.442, -5.104], [-1.923, 1.11, -5.104], [-3.846, 4.442, -5.104], [-3.846, 2.221, -4.318], [-5.77, 5.552, -4.318], [0.0, 2.221, -4.318], [-1.923, 5.552, -4.318], [-3.846, 2.221, -1.963], [-5.77, 5.552, -1.963], [0.0, 2.221, -1.963], [-1.923, 5.552, -1.963], [-1.923, 3.331, -1.178], [-3.846, 6.662, -1.178], [-5.77, 3.331, -1.178], [0.0, 6.662, -1.178], [-1.923, 3.331, 1.178], [-3.846, 6.662, 1.178], [-5.77, 3.331, 1.178], [0.0, 6.662, 1.178], [0.0, 4.442, 1.963], [-1.923, 1.11, 1.963], [-3.846, 4.442, 1.963], [-5.77, 1.11, 1.963], [0.0, 4.442, 4.318], [-1.923, 1.11, 4.318], [-3.846, 4.442, 4.318], [-5.77, 1.11, 4.318], [-5.77, 5.552, 5.104], [0.0, 2.221, 5.104], [-1.923, 5.552, 5.104], [-3.846, 2.221, 5.104], [-3.85, 2.129, 7.457], [-7.671, 2.108, 7.448], [-1.875, 5.522, 7.492], [-5.846, 5.536, 7.467], [-1.863, 3.289, 8.19], [-5.798, 3.313, 8.185], [-3.84, 6.564, 8.262], [-0.051, 6.655, 8.491], [-3.698, 2.763, 9.865], [-5.737, 5.875, 9.987], [-6.575, 3.291, 10.416], [-1.261, 2.852, 10.519], [-3.416, 0.12, 10.664], [-0.833, 0.486, 10.789], [-4.592, 4.226, 11.529], [-2.128, 4.776, 11.567], [-5.812, 1.23, 11.785], [-7.079, 5.39, 12.32], [-3.106, 1.989, 12.473], [-0.414, 2.809, 12.817], [-4.202, 6.105, 13.013], [-1.471, 0.098, 13.552], [-5.417, 3.421, 13.615], [-2.631, 4.142, 14.236], [-6.494, 0.793, 14.292], [-3.832, 1.466, 14.929], [0.05, 4.783, 14.822], [-4.951, 5.47, 15.547], [-1.08, 2.161, 15.463], [-6.088, 2.805, 16.225], [-2.245, 6.136, 16.126], [-3.307, 3.507, 16.763], [-7.214, 0.166, 16.782], [-4.483, 0.846, 17.498], [-0.572, 4.2, 17.414], [-5.547, 4.872, 18.048], [-1.742, 1.538, 18.012], [-2.866, 5.568, 18.7], [-6.766, 2.158, 18.756], [-4.03, 2.868, 19.324], [-7.861, 6.22, 19.409]]}}], "notes_on_the_results": {"notes": ["in all of its cells the two crystals have mixed, so the interface isn't abrupt: the barrier there is that of the mixed layer found, and not of the contact's own crystal and face, and the interface energy includes the heat of that reaction, as far as this thin cell and short search let it go", "the search could add or remove atoms at the chemical potentials given, as if from a reservoir, and the interface energy includes what that gained; had the two crystals been their only source, with pure elements left over, the same cells would give 0.33 J/m², or less if those elements reacted in turn"]}, "run_times": ["structure search with the learned potential PET-MAD, 8 runs (101 to 251 atoms): 606 to 1,907 s each on 16 vCPUs (AMD EPYC).", "r²SCAN relaxation in our DFT code, 3 runs (101 to 216 atoms): 84 to 950 s each on 16 vCPUs (AMD EPYC, Intel Xeon).", "r²SCAN single point in our DFT code (216 atoms): 1,674 s on 16 vCPUs (Intel Xeon).", "r²SCAN single point in our DFT code, 2 runs (101 to 114 atoms): 88 to 384 s each on 16 vCPUs (AMD EPYC).", "r²SCAN relaxation in our DFT code (251 atoms): 378 s on 60 vCPUs (Intel Xeon).", "r²SCAN single point in our DFT code (251 atoms): 548 s on 60 vCPUs (Intel Xeon)."]}